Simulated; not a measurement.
{"material": "amorphous In₅₂Si₂₇W₁₆Ga₅ oxide", "family": "amorphous oxide semiconductors", "design": {"base": "In", "second": "W", "second_percent": 16, "third": "Si", "third_percent": 27, "fourth": "Ga", "fourth_percent": 5}, "nominal_atomic_percent": {"Ga": 1.74, "In": 18.09, "O": 65.22, "Si": 9.39, "W": 5.57}, "method": "One cell of this glass, which learned potentials quenched from the melt and DFT then relaxed. One cell's values scatter about the glass's. Springs kept the hot anions from pairing. So fast a quench leaves more disorder than a real glass has, and the composition may really crystallise or unmix. VASP then calculated the cells in r²SCAN+rVV10 at one k-point, without spin. A cell counts as relaxed if no force is over 0.15 eV/Å. A learned potential proposes how the ions follow a strain or a field, and directions in which it slides are pinned. That can leave one cell's modulus a fifth too high. The moduli are Voigt's averages, an upper bound. Neighbours are counted within 1.32 times the cation's usual distance to its three nearest anions, and their means are over the cations. The mean bond length averages each kind of bond's median. The formation energy is from the elements' crystals and molecules, whose runs had their own cutoff and k-meshes, with no correction. The electrons' responses are plain r²SCAN's. The spectrum is of independent electrons on a finer mesh, with the empty bands raised by HSE06's shift. Tauc's line is fitted where α is 30,000 to 200,000 per cm, and no gap is given where it ends well below the cells' lowest transitions. The index is at 633 nm, from ε∞ in a finite field, with that spectrum's dispersion.", "check_against_measurements": {"summary": "Against measurements on dense films and bulk glasses of oxides and oxynitrides, this method's mean error, and its root-mean-square error in a change, were: density 1% low and 5% (45 cases); Young's modulus 18% low and 21% (29 cases); index 1% high and 3% (34 cases); dielectric constant κ 3% low and 37% (76 cases); Tauc gap 13% low and 23% (31 cases, and 1 with no value). Over amorphous materials of all sorts, they were 1% high and 2% for 50 bond lengths, and 1% high and 13% for 53 coordination numbers. No formation energy or thermal conductivity was compared.", "properties": {"density": {"bar": "met", "least_change_taken_as_resolved": "12%"}, "Young's modulus": {"bar": "missed, with an error in a change of 21% (23% among films), against a bar of 11% and 64% for predicting no change", "least_change_taken_as_resolved": "26%"}, "refractive index": {"bar": "missed, with an error in a change of 4.1% among films, against a bar of 3.5% and 19% for predicting no change", "least_change_taken_as_resolved": "7%"}, "dielectric constant κ": {"bar": "missed, with an error in a change of 37% (45% among films), against a bar of 15% and 90% for predicting no change", "least_change_taken_as_resolved": "57%"}, "mean bond length": {"bar": "missed, with an error in a change of 2.7% among films, against a bar of 2% and 22% for predicting no change", "least_change_taken_as_resolved": "4%"}, "mean coordination number": {"bar": "missed, with an error in a change of 13% (15% among films), against a bar of 10% and 69% for predicting no change", "least_change_taken_as_resolved": "17%"}}}, "atoms_in_the_cell": {"Ga": 2, "In": 18, "O": 66, "Si": 9, "W": 6}, "density_g_per_cm3": 5.685, "youngs_modulus_gpa": 95.875, "mean_coordination": 5.229, "mean_bond_length_angstrom": 1.989, "formation_energy_ev_per_atom": -2.213, "static_dielectric_constant": 12.221, "refractive_index": 1.927, "tauc_gap_ev": 3.855, "bulk_modulus_gpa": 89.738, "shear_modulus_gpa": 36.263, "electronic_dielectric_constant": 3.569, "hse06_gap_between_levels_at_gamma_ev": 3.527, "failures": [], "structure_from_the_learned_potential": {"cubic_cell_side_angstrom": 11.08, "positions_angstrom": {"Ga": [[6.61, 10.351, 8.386], [2.523, 10.879, 1.694]], "In": [[0.806, 4.826, 3.918], [2.61, 2.019, 3.961], [10.42, 7.335, 8.188], [2.447, 3.641, 6.515], [8.445, 9.297, 2.273], [8.866, 1.23, 2.96], [9.368, 4.79, 9.824], [0.662, 2.535, 1.151], [9.591, 7.566, 4.755], [5.147, 1.435, 6.831], [0.851, 7.721, 2.575], [1.39, 8.299, 5.918], [4.75, 7.873, 7.405], [2.78, 5.267, 1.503], [9.499, 10.731, 6.345], [5.549, 11.011, 2.008], [3.602, 2.169, 10.533], [2.085, 7.123, 9.565]], "O": [[1.658, 10.39, 9.696], [9.138, 5.091, 0.742], [1.124, 9.312, 3.982], [7.385, 3.067, 0.869], [7.133, 5.503, 2.552], [1.322, 7.086, 7.63], [6.252, 2.679, 5.688], [3.433, 7.606, 5.747], [3.379, 1.909, 5.859], [9.866, 2.78, 2.025], [0.308, 8.25, 10.029], [7.801, 8.123, 0.669], [5.228, 3.482, 10.128], [1.969, 3.445, 2.513], [5.132, 6.123, 4.172], [3.834, 0.782, 2.676], [7.479, 3.684, 9.343], [8.607, 3.788, 5.932], [5.967, 8.221, 5.75], [7.449, 10.353, 6.725], [1.292, 0.661, 2.952], [6.523, 8.353, 8.416], [10.113, 10.662, 2.792], [1.026, 3.141, 5.055], [10.286, 10.547, 10.84], [6.366, 9.404, 3.233], [2.367, 3.92, 10.853], [4.692, 3.627, 7.63], [3.18, 7.145, 0.274], [5.448, 8.529, 10.655], [6.512, 6.071, 10.151], [2.858, 6.954, 3.183], [1.749, 3.578, 8.368], [0.004, 0.247, 5.233], [5.468, 11.054, 5.141], [6.344, 1.149, 8.671], [2.846, 5.112, 5.071], [8.328, 6.471, 5.814], [0.826, 5.76, 1.915], [3.344, 8.647, 8.807], [8.481, 9.473, 4.618], [8.492, 1.253, 5.043], [2.095, 1.162, 0.448], [7.919, 9.899, 9.698], [9.816, 0.139, 8.316], [9.604, 5.265, 7.809], [0.461, 6.774, 4.694], [4.685, 4.722, 1.902], [8.831, 7.08, 9.484], [3.968, 9.614, 1.331], [7.589, 0.111, 1.802], [6.891, 5.236, 7.459], [5.302, 7.288, 1.825], [9.81, 7.845, 2.72], [8.437, 1.244, 10.361], [1.249, 9.497, 1.118], [9.675, 5.041, 3.469], [5.458, 1.245, 0.158], [2.054, 10.251, 6.871], [7.728, 3.054, 3.498], [3.381, 1.118, 8.72], [4.76, 10.298, 7.676], [0.59, 5.611, 9.771], [10.938, 3.256, 10.328], [10.354, 8.655, 6.534], [4.435, 6.051, 8.562]], "Si": [[0.573, 9.674, 10.717], [4.43, 8.128, 0.76], [7.715, 2.689, 5.139], [9.159, 10.973, 9.727], [1.15, 4.093, 9.731], [5.535, 5.886, 2.605], [8.383, 5.178, 6.711], [0.316, 10.725, 3.806], [3.58, 6.469, 4.555]], "W": [[2.947, 10.447, 8.354], [5.629, 4.691, 8.683], [6.607, 9.693, 5.059], [7.183, 7.732, 10.126], [6.893, 2.241, 10.468], [8.584, 4.381, 2.283]]}}, "structure_relaxed_by_dft": {"cubic_cell_side_angstrom": 11.049, "positions_angstrom": {"Ga": [[6.584, 10.317, 8.378], [2.52, 10.852, 1.69]], "In": [[0.799, 4.819, 3.902], [2.629, 2.03, 3.947], [10.399, 7.317, 8.158], [2.432, 3.628, 6.51], [8.433, 9.276, 2.248], [8.825, 1.228, 2.965], [9.358, 4.756, 9.796], [0.662, 2.495, 1.18], [9.558, 7.54, 4.729], [5.112, 1.447, 6.843], [0.858, 7.71, 2.547], [1.392, 8.281, 5.888], [4.731, 7.856, 7.393], [2.78, 5.252, 1.491], [9.479, 10.711, 6.339], [5.539, 10.988, 2.004], [3.602, 2.174, 10.508], [2.12, 7.04, 9.495]], "O": [[1.616, 10.395, 9.645], [9.152, 5.089, 0.737], [1.136, 9.311, 3.96], [7.397, 3.076, 0.878], [7.129, 5.492, 2.53], [1.32, 7.027, 7.573], [6.188, 2.69, 5.67], [3.433, 7.598, 5.722], [3.352, 1.888, 5.856], [9.841, 2.771, 2.033], [0.343, 8.198, 9.976], [7.761, 8.072, 0.689], [5.228, 3.499, 10.13], [1.987, 3.439, 2.495], [5.137, 6.1, 4.156], [3.834, 0.795, 2.677], [7.451, 3.684, 9.312], [8.559, 3.747, 5.96], [5.963, 8.19, 5.738], [7.436, 10.309, 6.72], [1.285, 0.69, 2.929], [6.514, 8.316, 8.388], [10.09, 10.649, 2.763], [1.02, 3.132, 5.038], [10.243, 10.468, 10.832], [6.35, 9.369, 3.212], [2.39, 3.931, 10.804], [4.648, 3.63, 7.638], [3.173, 7.126, 0.263], [5.433, 8.535, 10.609], [6.461, 6.044, 10.122], [2.862, 6.932, 3.169], [1.709, 3.487, 8.348], [11.036, 0.284, 5.208], [5.446, 11.029, 5.137], [6.348, 1.165, 8.678], [2.856, 5.094, 5.071], [8.292, 6.434, 5.77], [0.825, 5.745, 1.901], [3.306, 8.644, 8.78], [8.461, 9.45, 4.596], [8.415, 1.228, 5.044], [2.097, 1.156, 0.435], [7.878, 9.874, 9.715], [9.792, 0.129, 8.311], [9.559, 5.26, 7.789], [0.468, 6.77, 4.668], [4.684, 4.686, 1.894], [8.808, 7.081, 9.46], [3.961, 9.59, 1.333], [7.571, 0.119, 1.773], [6.836, 5.246, 7.435], [5.295, 7.258, 1.8], [9.797, 7.832, 2.695], [8.448, 1.262, 10.344], [1.264, 9.455, 1.103], [9.65, 5.029, 3.489], [5.447, 1.252, 0.169], [2.054, 10.226, 6.816], [7.697, 3.055, 3.498], [3.389, 1.133, 8.69], [4.751, 10.277, 7.668], [0.579, 5.565, 9.725], [10.913, 3.211, 10.331], [10.329, 8.642, 6.509], [4.35, 6.048, 8.569]], "Si": [[0.577, 9.625, 10.674], [4.421, 8.111, 0.747], [7.66, 2.682, 5.132], [9.132, 10.939, 9.725], [1.145, 4.045, 9.709], [5.531, 5.859, 2.587], [8.335, 5.16, 6.696], [0.316, 10.718, 3.788], [3.586, 6.449, 4.544]], "W": [[2.922, 10.435, 8.321], [5.598, 4.707, 8.688], [6.589, 9.672, 5.043], [7.162, 7.709, 10.098], [6.884, 2.238, 10.444], [8.578, 4.368, 2.271]]}}, "run_times": ["melt and quench on the learned potential PET-MAD-S 1.6 (with VASP's single points, to correct its pressure), 6 runs (100 to 101 atoms): 2,489 to 4,967 s each on 16 vCPUs (AMD EPYC, Intel Xeon).", "r²SCAN+rVV10 relaxation in VASP, 6 runs (100 to 101 atoms): 2,853 to 6,741 s each on 16 vCPUs (AMD EPYC, Intel Xeon).", "r²SCAN response to a field in VASP, 4 runs (100 to 101 atoms): 1,956 to 3,942 s each on 16 vCPUs (AMD EPYC, Intel Xeon).", "r²SCAN+rVV10 force constants in VASP, 4 runs (100 to 101 atoms): 1,254 to 3,537 s each on 16 vCPUs (AMD EPYC, Intel Xeon).", "r²SCAN+rVV10 elastic constants in VASP, 6 runs (100 to 101 atoms): 2,045 to 3,767 s each on 16 vCPUs (AMD EPYC, Intel Xeon).", "HSE06 levels in VASP, 4 runs (100 to 101 atoms): 247 to 347 s each on 16 vCPUs (AMD EPYC, Intel Xeon).", "r²SCAN optical spectrum in VASP, 4 runs (100 to 101 atoms): 1,043 to 2,329 s each on 16 vCPUs (AMD EPYC, Intel Xeon)."]}